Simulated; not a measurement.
{"formula": "GaAlBr4", "space_group": "Pnna", "property": "relaxed structure and formation energy", "method": {"name": "r²SCAN+rVV10", "program": "dft"}, "notes": ["The hull is built from a list of measured and predicted phases of these elements, in the same method. Most of those were relaxed by a learned potential and then loosely by DFT, which in a few left the potential's cell as it was.", "A label such as Br1 counts that element's sites, in the structure's order.", "The gap of a halide in r²SCAN+rVV10 is typically 25 to 35% too narrow, by our tests."], "values": {"formation_energy_eV_per_atom": -1.035, "energy_above_hull_meV_per_atom": 5, "cohesive_energy_eV_per_atom": 3.15, "band_gap_eV": 4.12, "gap_is_direct": false, "least_direct_gap_eV": 4.24, "density_g_per_cm3": 3.76, "volume_Å3_per_atom": 30.65, "magnetic_order": "none", "dimensions_of_bonding": 3, "is_polar": false, "nearest_neighbours_Å": {"Al–Br": 2.31, "Ga–Br": 3.11}, "neighbours": {"Ga": "8 Br at 3.11 to 3.46 Å [GaBr₈ triangular dodecahedron]", "Al": "4 Br (2 at 2.31 and 2 at 2.32 Å) [AlBr₄ tetrahedron, angles 105 to 113°]", "Br1": "1 Al at 2.31 Å and 2 Ga at 3.16 and 3.46 Å", "Br2": "1 Al at 2.32 Å and 2 Ga at 3.11 and 3.39 Å"}, "shortest_distances_of_other_pairs_Å": {"Ga–Al": 3.88}, "lowest_mixture_of_other_formulas": [{"formula": "AlBr3", "space_group": "C2/m", "share_of_atoms": 0.667, "formation_energy_eV_per_atom": -1.246, "structure_is_by_analogy": true}, {"formula": "GaBr2", "space_group": "C2/m", "share_of_atoms": 0.25, "formation_energy_eV_per_atom": -0.838, "structure_is_from": "Alexandria"}, {"formula": "Ga", "share_of_atoms": 0.083}], "energy_above_that_mixture_meV_per_atom": 5}, "structure": {"cell": {"a": 7.502, "b": 9.853, "c": 9.952}, "sites": [["Ga", "4d", 0.1395, 0.25, 0.25], ["Al", "4c", 0.25, 0, 0.6813], ["Br", "8e", 0.0034, 0.0443, 0.8138], ["Br", "8e", 0.1674, 0.6838, 0.9496]], "relaxed_in": "r²SCAN+rVV10", "before_relaxation": {"source": "a guess, made by putting other elements into another crystal's structure, and relaxing or resizing it with learned potentials", "space_group": "P2_1/c", "cell": {"a": 7.697, "b": 10.457, "c": 12.541, "beta": 126.05}, "sites": [["Ga", "4e", 0.1272, 0.2213, 0.2364], ["Al", "4e", 0.4302, 0.0208, 0.6889], ["Br", "4e", 0.2041, 0.5554, 0.6717], ["Br", "4e", 0.2525, 0.202, 0.5595], ["Br", "4e", 0.2898, 0.5137, 0.3062], ["Br", "4e", 0.3839, 0.6527, 0.0585]]}}, "notes_on_the_results": {"notes": ["DFT reaches this structure both by itself and after a learned potential has taken the relaxation's first steps. No distortion of lower symmetry was looked for, except any that an order of spins or orbitals brings, so the crystal may be unstable against one.", "The crystal's relaxation began in space group P2_1/c with 24 atoms in the primitive cell, and ended within 0.03 Å of the higher symmetry of space group Pnna.", "Through its 8 Br, Ga shares edges with 2 Ga and 2 Al, and corners with 4 Ga and 4 Al. Through its 4 Br, Al shares edges with 2 Ga, and corners with 4 Ga.", "The crystal's strongest bonds, judged by their lengths, formed chains before its relaxation, and now form a three-dimensional network. A bond that joins them, Ga–Br, has shortened from 3.71 to 3.38 Å.", "The formation energy is relative to α-Ga, fcc Al and solid Br₂.", "The AlBr₃ in the mixture lies 26 meV per atom below a measured form, which is in space group P2_1/c (COD 1557154).", "No other structure of this formula was found to lie lower.", "No moments survive from a start with parallel spins.", "The band gap is indirect, from a point near k = (0, 0.44, 0) to a point near k = (0.5, 0.11, 0.5). The least direct gap lies at a point near k = (0, 0.22, 0). Here k is in the reciprocal axes of the conventional cell."], "on_the_method": {"known_error": "On compounds with a large volume per atom in our tests, it missed measured formation enthalpies by 0.06 eV per atom and volumes by 1.7% on average. Its competing phases and elements may have used any of our builds. Put on one zero, their energies agreed within 0.13 meV per atom in nine of ten, but about one magnetic run in fifty ended in another state."}}, "run_times": {"relaxation_and_ground_state": ["The learned potential PET-MAD, first guess at the structure, which DFT may not use (24 atoms): 18 s on 4 vCPUs (AMD EPYC).", "r²SCAN+rVV10 single point, 2 runs (24 atoms, 16 k-points, spin-polarised): 9 s each on 16 vCPUs (AMD EPYC).", "r²SCAN+rVV10 relaxation, 4 runs (24 atoms): from 8 s (16 k-points, 2 steps) to 29 s (54 k-points, 2 steps) on 16 vCPUs, summing to 62 s.", "r²SCAN+rVV10 single point with band energies, 3 runs (24 atoms, 16 k-points): from 12 s (bands at 48 k-points) to 16 s (bands at 61 k-points) on 16 vCPUs (AMD EPYC), summing to 42 s.", "Together these used 34 vCPU-minutes."]}}